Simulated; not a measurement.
{"title": "Ligand's decomposition on a metal, on bare W(110): first Cp is adsorbed alone; and in this step it breaks at its C–H bond", "sort": "ligand's decomposition on a metal", "process": "Steps of this sort occur in chemical vapour and atomic layer deposition. These molecules and this surface are one of many combinations that were calculated for comparison, and need not be a working process.", "equation": "C₅H₅* → C₅H₄* + H*", "notation": "A star marks what is bound to the surface.", "surface": "bare W(110), carrying the product of CpH → C₅H₅* + H", "molecules": ["CpH, cyclopentadiene"], "series": [{"series": "on several surfaces: first Cp is adsorbed alone; and in this step it breaks at its C–H bond", "what_changes": "the surface", "here": "bare W(110)"}, {"series": "on bare W(110): first L is adsorbed alone; and in this step it breaks at its C–H bond", "what_changes": "the ligand L", "here": "Cp"}], "method": {"slab": "The slab was cut from the bulk crystal, with 4 atomic layers. The lowest 2 are held at the bulk's places. The cell has r²SCAN+rVV10's own lattice constants. For this record DFT relaxed all but the 32 held atoms of the slab's 74 (W₆₄C₅H₅), in a periodic cell of 10.95 by 10.95 Å at 109° (1.13 nm²) that is 22.5 Å high.", "dft": "Plane-wave PAW DFT in our DFT code, with a cutoff of 510 eV (around which the plane waves fade out), a 3×3 mesh of k-points centred on Γ, Gaussian smearing of 0.2 eV and a dipole correction. Structures were converged on r²SCAN+rVV10's own forces, to 0.03 eV/Å unless a doubt says otherwise, by our optimiser, in which a learned potential only chooses the next point. Each energy is then a single point with a search for lower electronic states, magnetic ones included. The values in rev-vdW-DF2 and RPBE are such single points on r²SCAN+rVV10's structures, and not those methods' own minima or saddles. RPBE has no dispersion term, so can put a state that dispersion binds, as it does a large adsorbed molecule, far too high.", "search": "Paths were searched with the potential PET-MAD (PET-MAD-S 1.6, learned from r²SCAN without spin), with D3(BJ) added. From 6 choices of reacting atoms it relaxed 199 poses with the bonds half made, tried to climb from 11 of them to saddles, and drove the bonds from 20 other starts, and found 21 paths, repeats included. The choices were of these sorts: with the ligand's H brought to a W atom bonded to two C and ten W; with the ligand's H brought to a W atom bonded to ten W; with the ligand's H brought to a W atom bonded to three C and ten W. A second learned potential made 131 further searches for saddles. 8 of the lowest paths were then tried in DFT. The record gives one that runs downhill from the gas if there is one, and otherwise the lowest, preferring those without side reactions. Each saddle has a negative curvature in DFT, and was followed down on both sides. A lower path, or another reaction altogether, may exist.", "zero_point_terms": "They are harmonic, from the vibrations of 15 atoms at and around the reacting bonds, with all the others held. Each is for r²SCAN+rVV10's own states, and needn't suit a method whose value is between others.", "warnings": "The optimiser's points go through the program's interface for dynamics, which can warn of a trajectory's energy whenever the search jumps to an unrelated structure. A real change of electronic state at a given structure shows against its single point, and is then listed as a doubt."}, "known_errors": ["This sort of step passed our check against measurements. Against 3 measured barriers to breaking a C–H bond of an alkyl or of formate, on Cu and Al, with zero-point terms added, r²SCAN+rVV10 was off by 0.17 eV on average (16% of their mean size), and too low in each. On the same structures the error was 0.20 eV (19%) in rev-vdW-DF2, 0.23 eV (22%) in RPBE. Of 2 differences over 0.3 eV between those cases, r²SCAN+rVV10 had the right sign in 2, and was off by 0.21 eV (30%) on average. One reference rests on a desorption peak with an assumed prefactor, and no other bond or metal was checked.", "In 97 random steps of this kind, searched with one potential, a second search with twice the tries found a path more than 0.1 eV lower, or one with no barrier, in 16, where barriers averaged 0.9 eV. Three slower ones hadn't ended, and neither search can find a mechanism that wasn't among its routes.", "On our structures, mostly of non-metals, VASP's single points repeated 133 of r²SCAN+rVV10's barriers to 0.008 eV on average (1% of their mean size), and 159 reaction energies to 0.012 eV (1%). A finer k-mesh moved such values by under 0.01 eV on average (under 1%), and by 0.17 eV at most.", "Energies are electronic ones, extrapolated to no smearing, with no zero-point, thermal or entropy terms and no spin–orbit coupling. They hold for this slab and coverage, and the slab's size wasn't varied for this case."], "reacting_bonds": {"site_and_mechanism": "with the ligand's H brought to a W atom bonded to ten W", "bonds_to_break": ["C68–H73"], "pairs_that_the_search_drew_together": ["H73–W53"], "bonds_free_to_break_or_stay": ["C65–W51", "C65–W55", "C66–W51", "C67–W51", "C67–W52", "C68–W52", "C68–W56", "C69–W55", "C69–W56"]}, "outcome": "One saddle was found on the path.", "values": [{"quantity": "barrier", "definition": "The energy of the saddle less that of the surface before the step.", "eV": {"r²SCAN+rVV10": 0.95, "rev-vdW-DF2": 0.91, "RPBE": 0.94}, "agreement": "The slab's 2 methods with dispersion span 0.04 eV, or 4% of r²SCAN+rVV10's value.", "zero_point_term_to_add_eV": {"r²SCAN+rVV10": -0.19}}, {"quantity": "reverse barrier", "definition": "The energy of the saddle less that of the path's end.", "eV": {"r²SCAN+rVV10": 1.06, "rev-vdW-DF2": 0.95, "RPBE": 0.96}, "agreement": "The slab's 2 methods with dispersion span 0.11 eV, or 10% of r²SCAN+rVV10's value.", "zero_point_term_to_add_eV": {"r²SCAN+rVV10": -0.05}}, {"quantity": "reaction energy", "definition": "The energy of the path's end less that of the surface before the step. It's negative where the step releases energy. The product is the minimum in which this path ends, and may not be the lowest.", "eV": {"r²SCAN+rVV10": -0.11, "rev-vdW-DF2": -0.04, "RPBE": -0.02}, "agreement": "The slab's 2 methods with dispersion agree on the sign, and span 0.07 eV, or 64% of r²SCAN+rVV10's value.", "zero_point_term_to_add_eV": {"r²SCAN+rVV10": -0.13}}, {"quantity": "reaction energy to the lowest product found", "definition": "The same equation's energy, to the lowest product of a separate search over sites and conformers, which a learned potential proposed and DFT relaxed. No path to that product was calculated. This case's series take this value. Its route or site, before it relaxed: with the ligand's H brought to a W atom bonded to ten W. In it C65 is bonded to H70, C69, C66, W56 and W55; C66 is bonded to C67, C65, W51 and W56; C67 is bonded to H72, C68, C66, W56 and W52; C68 is bonded to H73, C69, C67 and W56; C69 is bonded to H74, C68, C65 and W56; H71 is bonded to W50, W62 and W51.", "eV": {"r²SCAN+rVV10": -0.39, "rev-vdW-DF2": -0.25, "RPBE": -0.21}, "agreement": "The slab's 2 methods with dispersion agree on the sign, and span 0.14 eV, or 36% of r²SCAN+rVV10's value. RPBE, without dispersion, has the same sign as r²SCAN+rVV10."}], "rate_constants": {"about": "log₁₀ of rates in s⁻¹ over one saddle at one site, by harmonic transition-state theory. Each takes its method's energies, and r²SCAN+rVV10's quantum vibrations of the atoms that the zero-point terms cover, with those under 50 cm⁻¹ raised to that. The spread is that of the methods with dispersion. It isn't the whole error, since tunnelling, other paths, anharmonic motion and the other atoms' entropy are left out. None is given where a barrier is too low for the theory, or from a molecule that the method binds by under 3kT. They haven't been checked against measurements, and aren't rates of growth or etching.", "tables": [{"of": "From the surface before the step over the saddle.", "rates": [{"celsius": 100, "log10_per_second": {"r²SCAN+rVV10": 2.6, "rev-vdW-DF2": 3.1, "RPBE": 2.8}, "spread_in_decades": 0.5}, {"celsius": 200, "log10_per_second": {"r²SCAN+rVV10": 4.9, "rev-vdW-DF2": 5.3, "RPBE": 5.0}, "spread_in_decades": 0.4}, {"celsius": 300, "log10_per_second": {"r²SCAN+rVV10": 6.4, "rev-vdW-DF2": 6.8, "RPBE": 6.5}, "spread_in_decades": 0.4}, {"celsius": 400, "log10_per_second": {"r²SCAN+rVV10": 7.5, "rev-vdW-DF2": 7.8, "RPBE": 7.6}, "spread_in_decades": 0.3}]}, {"of": "Backwards from the path's end over the saddle.", "rates": [{"celsius": 100, "log10_per_second": {"r²SCAN+rVV10": -0.6, "rev-vdW-DF2": 0.8, "RPBE": 0.7}, "spread_in_decades": 1.4}, {"celsius": 200, "log10_per_second": {"r²SCAN+rVV10": 2.3, "rev-vdW-DF2": 3.5, "RPBE": 3.4}, "spread_in_decades": 1.2}, {"celsius": 300, "log10_per_second": {"r²SCAN+rVV10": 4.3, "rev-vdW-DF2": 5.2, "RPBE": 5.1}, "spread_in_decades": 0.9}, {"celsius": 400, "log10_per_second": {"r²SCAN+rVV10": 5.6, "rev-vdW-DF2": 6.4, "RPBE": 6.4}, "spread_in_decades": 0.8}]}]}, "states": {"about": "All of these are r²SCAN+rVV10's, unless a key names another method. An atom's number is its place in the cell, and a bonded neighbour is any atom within about 1.3 times the sum of the covalent radii, which at a saddle can be a mere contact. Energies count from the surface before the step, with any arriving gas far away. An imaginary wavenumber is from DFT's curvature along a direction that the optimiser's model gave, so its size is a lower limit. Stiff vibrations are the harmonic ones above 1300 cm⁻¹, of the atoms around the reacting bonds alone. A d band's centre is taken from 10 eV below the Fermi level to 5 eV above. The dipole is the whole cell's, and is positive where its positive end is on top.", "in_order": [{"state": "the surface before the step", "is": "a minimum", "energy_eV": 0.0, "lengths_Å": {"C68–H73": 1.08, "H73–W53": 3.34, "C65–W51": 2.5, "C65–W55": 2.37, "C66–W51": 2.21, "C67–W51": 2.51, "C67–W52": 2.37, "C68–W52": 2.5, "C68–W56": 2.31, "C69–W55": 2.5, "C69–W56": 2.31}, "stiff_vibrations_per_cm": [1326, 1336, 3116, 3118, 3126, 3136, 3209], "bonded_neighbours_Å": {"W51": "C66 2.21, C65 2.50, C67 2.51, 10 W at 2.75 to 3.25", "W52": "C67 2.37, C68 2.50, 10 W at 2.71 to 3.23", "W53": "10 W at 2.65 to 3.16", "W55": "C65 2.37, C69 2.50, 10 W at 2.71 to 3.23", "W56": "C69 2.31, C68 2.31, 10 W at 2.69 to 3.25", "C65": "H70 1.09, C66 1.45, C69 1.49, W55 2.37, W51 2.50", "C66": "H71 1.08, C65 1.45, C67 1.45, W51 2.21", "C67": "H72 1.09, C66 1.45, C68 1.49, W52 2.37, W51 2.51", "C68": "H73 1.08, C67 1.49, C69 1.51, W56 2.31, W52 2.50", "C69": "H74 1.08, C65 1.49, C68 1.51, W56 2.31, W55 2.50", "H73": "C68 1.08"}, "bader_charges_e": {"W51": 0.32, "W52": 0.23, "W53": -0.04, "W55": 0.23, "W56": 0.29, "C65": -0.29, "C66": -0.21, "C67": -0.29, "C68": -0.31, "C69": -0.31, "H73": 0.05}, "work_function_eV": 4.17, "d_band_centres_from_the_fermi_level_eV": {"W51": -0.41, "W52": -0.39, "W53": -0.22, "W55": -0.39, "W56": -0.44}, "dipole_e_Å": 0.57}, {"state": "the path's start", "is": "a minimum", "energy_eV": 0.02, "lengths_Å": {"C68–H73": 1.11, "H73–W53": 3.89, "C65–W51": 3.35, "C65–W55": 2.41, "C66–W51": 2.54, "C67–W51": 2.14, "C67–W52": 3.32, "C68–W52": 2.37, "C68–W56": 2.59, "C69–W55": 3.42, "C69–W56": 2.14}, "other_bonds_since_the_reactants": "W51–C68, W55–C66 and W56–C65 formed"}, {"state": "the saddle", "is": "a saddle", "energy_eV": 0.95, "lengths_Å": {"C68–H73": 1.62, "H73–W53": 3.09, "C65–W51": 3.37, "C65–W55": 2.48, "C66–W51": 2.52, "C67–W51": 2.13, "C67–W52": 3.1, "C68–W52": 2.12, "C68–W56": 2.49, "C69–W55": 3.47, "C69–W56": 2.14}, "imaginary_wavenumber_per_cm": 1207, "stiff_vibrations_per_cm": [1661, 3152, 3160, 3165, 3171], "bonded_neighbours_Å": {"W51": "C67 2.13, C66 2.52, C68 2.63, 10 W at 2.73 to 3.21", "W52": "H73 1.83, C68 2.12, 10 W at 2.65 to 3.20", "W53": "10 W at 2.65 to 3.18", "W55": "C66 2.45, C65 2.48, 10 W at 2.73 to 3.19", "W56": "C69 2.14, C68 2.49, C65 2.53, 10 W at 2.73 to 3.21", "C65": "H70 1.08, C69 1.47, C66 1.48, W55 2.48, W56 2.53", "C66": "H71 1.08, C65 1.48, C67 1.48, W55 2.45, W51 2.52", "C67": "H72 1.08, C66 1.48, C68 1.50, W51 2.13", "C68": "C69 1.48, C67 1.50, W52 2.12, W56 2.49, W51 2.63", "C69": "H74 1.08, C65 1.47, C68 1.48, W56 2.14", "H73": "W52 1.83"}, "bader_charges_e": {"W51": 0.38, "W52": 0.34, "W53": -0.03, "W55": 0.21, "W56": 0.38, "C65": -0.26, "C66": -0.27, "C67": -0.27, "C68": -0.45, "C69": -0.26, "H73": -0.12}, "work_function_eV": 4.32, "dipole_e_Å": 0.47}, {"state": "the path's end", "is": "a minimum", "energy_eV": -0.11, "lengths_Å": {"C68–H73": 2.65, "H73–W53": 2.04, "C65–W51": 3.34, "C65–W55": 2.47, "C66–W51": 2.58, "C67–W51": 2.13, "C67–W52": 3.19, "C68–W52": 2.1, "C68–W56": 2.59, "C69–W55": 3.42, "C69–W56": 2.12}, "stiff_vibrations_per_cm": [1355, 3154, 3162, 3172, 3179], "bonded_neighbours_Å": {"W51": "C67 2.13, C68 2.49, C66 2.58, 10 W at 2.73 to 3.18", "W52": "H73 2.03, C68 2.10, 10 W at 2.66 to 3.25", "W53": "H73 2.04, 10 W at 2.68 to 3.22", "W55": "C65 2.47, C66 2.48, 10 W at 2.72 to 3.19", "W56": "C69 2.12, C65 2.55, C68 2.59, 10 W at 2.72 to 3.18", "C65": "H70 1.08, C66 1.47, C69 1.47, W55 2.47, W56 2.55", "C66": "H71 1.08, C67 1.46, C65 1.47, W55 2.48, W51 2.58", "C67": "H72 1.08, C66 1.46, C68 1.48, W51 2.13", "C68": "C67 1.48, C69 1.49, W52 2.10, W51 2.49, W56 2.59", "C69": "H74 1.08, C65 1.47, C68 1.49, W56 2.12", "H73": "W49 1.90, W52 2.03, W53 2.04"}, "bader_charges_e": {"W51": 0.39, "W52": 0.51, "W53": 0.08, "W55": 0.2, "W56": 0.4, "C65": -0.26, "C66": -0.25, "C67": -0.26, "C68": -0.52, "C69": -0.28, "H73": -0.48}, "work_function_eV": 4.43, "dipole_e_Å": 0.4, "other_bonds_since_the_reactants": "W49–H73, W51–C68, W52–H73, W55–C66 and W56–C65 formed"}]}, "structures": {"about": "Positions in Å of the reacting groups and the atoms that hold them, with the vacuum along +z. The slab is periodic in its plane, so two bonded atoms may be printed a cell apart. The minima and saddles are r²SCAN+rVV10's.", "the path's start": "W49 3.66 5.16 12.63; W51 5.46 -0.02 12.76; W52 4.53 2.61 12.64; W53 6.39 5.18 12.63; W55 8.22 -0.01 12.72; W56 7.31 2.60 12.76; C65 7.85 1.16 14.79; C66 6.99 -0.04 14.79; C67 5.59 0.38 14.86; C68 5.64 1.83 14.59; C69 7.00 2.36 14.87; H70 8.83 1.16 15.26; H71 7.32 -0.96 15.26; H72 4.90 -0.06 15.58; H73 4.77 2.45 14.89; H74 7.18 3.15 15.58", "the saddle": "W49 3.66 5.15 12.68; W51 5.47 -0.02 12.73; W52 4.51 2.64 12.69; W53 6.41 5.19 12.62; W55 8.20 0.00 12.76; W56 7.33 2.60 12.71; C65 7.77 1.29 14.83; C66 6.88 0.10 14.82; C67 5.48 0.57 14.78; C68 5.60 2.01 14.40; C69 6.93 2.50 14.81; H70 8.72 1.27 15.33; H71 7.17 -0.79 15.35; H72 4.74 0.22 15.49; H73 4.67 3.34 14.38; H74 7.11 3.35 15.45", "the path's end": "W49 3.64 5.17 12.65; W51 5.49 -0.01 12.72; W52 4.48 2.60 12.77; W53 6.41 5.17 12.64; W55 8.22 -0.01 12.74; W56 7.34 2.57 12.72; C65 7.77 1.21 14.84; C66 6.94 -0.01 14.86; C67 5.53 0.39 14.82; C68 5.53 1.81 14.41; C69 6.87 2.37 14.78; H70 8.72 1.24 15.35; H71 7.28 -0.91 15.35; H72 4.76 -0.06 15.43; H73 4.93 4.32 13.75; H74 6.98 3.22 15.45"}, "run_times": ["search for the lowest product with the learned potential PET-MAD and D3(BJ), 2 runs (74 to 75 atoms): 140 to 320 s each on 16 vCPUs (AMD EPYC, Intel Xeon).", "first guesses at the step's saddles with the learned potential PET-MAD and D3(BJ), 2 runs (74 to 75 atoms): 125 to 209 s each on 16 vCPUs (AMD EPYC, Intel Xeon).", "relaxations with a learned potential, and not DFT, 2 runs (74 atoms): 31 to 40 s each on one shared H100.", "checks of the proposed structures with the learned potential PET-MAD and D3(BJ), 3 runs (74 to 75 atoms): 19 to 114 s each on 8 vCPUs (AMD EPYC, Intel Xeon).", "r²SCAN+rVV10 relaxation in our DFT code, with the learned potential PET-MAD choosing the steps, 10 runs (64 to 74 atoms): 97 to 440 s each on 16 vCPUs (AMD EPYC, Intel Xeon).", "r²SCAN+rVV10 single point in our DFT code, with a search for lower electronic states, 13 runs (64 to 74 atoms): 437 to 1,762 s each on 16 vCPUs (AMD EPYC, Intel Xeon, Intel Xeon 6975P-C, Intel Xeon Platinum 8488C).", "r²SCAN+rVV10 relaxation of a molecule in our DFT code, with the learned potential PET-MAD choosing the steps (11 atoms): 28 s on 8 vCPUs (AMD EPYC).", "r²SCAN+rVV10 single point of a molecule in our DFT code, with a search for lower electronic states (11 atoms): 58 s on 8 vCPUs (AMD EPYC).", "search for the step's paths with the learned potential PET-MAD and D3(BJ) (74 atoms): 1,356 s on 16 vCPUs (AMD EPYC).", "searches for saddles and their ends with a learned potential, and not DFT, 3 runs (74 atoms): 6 to 159 s each on one shared H100.", "turning groups about their bonds, with no energies: 2 s on 4 vCPUs (AMD EPYC).", "r²SCAN+rVV10 search for saddles and their ends in our DFT code, with the learned potential PET-MAD choosing the steps (74 atoms): 2,748 s on 16 vCPUs (AMD EPYC).", "rev-vdW-DF2 single point in our DFT code, with a search for lower electronic states, 2 runs (74 atoms): 256 to 533 s each on 16 vCPUs (AMD EPYC, Intel Xeon).", "RPBE single point in our DFT code, with a search for lower electronic states, 2 runs (74 atoms): 223 to 310 s each on 16 vCPUs (AMD EPYC, Intel Xeon).", "rev-vdW-DF2 single points on 2 structures in our DFT code, with a search for lower electronic states (74 atoms): 552 s on 16 vCPUs (AMD EPYC).", "RPBE single points on 2 structures in our DFT code, with a search for lower electronic states (74 atoms): 528 s on 16 vCPUs (AMD EPYC).", "r²SCAN+rVV10 force constants by finite differences in our DFT code, 3 runs (74 atoms): 2,544 to 3,272 s each on 16 vCPUs (AMD EPYC)."]}